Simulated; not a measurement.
{"formula": "NiMn2V3(PO4)6", "space_group": "R3", "property": "relaxed structure and formation energy", "method": {"name": "r²SCAN+U (U = 2.4 eV on Ni, 1.7 eV on Mn and 1 eV on V)", "program": "dft", "known_error": "On oxides and halides with a U in our tests, it missed measured formation enthalpies by 0.03 eV per atom and volumes by 1% on average. Its competing phases and elements may have used any of our builds. Put on one zero, their energies agreed within 0.13 meV per atom in nine of ten, but about one magnetic run in fifty ended in another state."}, "notes": ["A learned potential took the relaxation's first steps, and DFT finished it. No distortion of lower symmetry was looked for, except any that an order of spins or orbitals brings, so the crystal may be unstable against one.", "The hull is built from a list of measured and predicted phases of these elements, in the same method. Most of those were relaxed by a learned potential and then loosely by DFT, which in a few left the potential's cell as it was.", "The energies of the metals with a U, and of O₂, F₂ and Cl₂, each have a shift that is fitted to measured formation enthalpies.", "A label such as Mn1 counts that element's sites, in the structure's order.", "The formation energy is relative to Ni's fitted energy, Mn's fitted energy, V's fitted energy, black P (measured enthalpies usually start from red P or else from white P, which lies higher) and O₂'s fitted energy.", "Our list of phases has no other structure of this formula, so none was compared.", "The relaxed crystal is itself among the listed phases, one from the Materials Project.", "In our tests on oxides, the gap in r²SCAN with a U missed measured ones by 0.5 eV on average, and was about as often too wide as too narrow.", "r²SCAN+U can choose the wrong magnetic order, or give one to a crystal that really has none."], "caution": "Some of these results are doubtful; see the notes after them.", "values": {"formation_energy_eV_per_atom": -2.401, "energy_above_hull_meV_per_atom": 22, "band_gap_eV": 1.2, "gap_is_direct": false, "least_direct_gap_eV": 1.21, "density_g_per_cm3": 3.41, "volume_Å3_per_atom": 12.06, "magnetic_order": "ferrimagnetic", "kind_of_order_is_decided_in_this_method": true, "net_moment_μB_per_formula_unit": 3.0, "dimensions_of_bonding": 3, "is_polar": true, "nearest_neighbours_Å": {"P–O": 1.48, "V–O": 1.84, "Ni–O": 1.97, "Mn–O": 2.15}, "neighbours": {"Ni": "6 O (3 at 1.97 and 3 at 2.09 Å) [NiO₆ octahedron, angles 81 to 99°]", "Mn1": "6 O (3 at 2.15 and 3 at 2.25 Å)", "Mn2": "6 O (3 at 2.22 and 3 at 2.25 Å)", "V1 and V2": "6 O at 1.84 to 1.98 Å [VO₆ octahedron, angles 80 to 97°]", "V3": "6 O (3 at 1.86 and 3 at 2.02 Å) [VO₆ octahedron, angles 78 to 98°]", "P1 and P2": "4 O at 1.48 to 1.56 Å", "O1, O2 and O3": "1 P at 1.53 to 1.55 Å and 1 V at 1.84 to 1.88 Å (P–O–V 153 to 154°)", "O4, O7 and O8": "1 P at 1.55 to 1.56 Å, 1 V at 1.97 to 2.02 Å and 1 Mn at 2.22 to 2.25 Å", "O5": "1 P at 1.51 Å, 1 Ni at 2.09 Å and 1 Mn at 2.15 Å", "O6": "1 P at 1.48 Å and 1 Ni at 1.97 Å (P–O–Ni 149°)"}, "shortest_distances_of_other_pairs_Å": {"Ni–Mn": 2.87, "Mn–V": 2.98}, "lowest_mixture_of_other_formulas": [{"formula": "Ni(VO)2(PO4)2", "space_group": "P2_1/c", "share_of_atoms": 0.417, "formation_energy_eV_per_atom": -2.372, "structure_is_from": "the Materials Project"}, {"formula": "Mn2P2O7", "space_group": "C2/m", "share_of_atoms": 0.306, "formation_energy_eV_per_atom": -2.459}, {"formula": "VP2O7", "space_group": "P-1", "share_of_atoms": 0.278, "formation_energy_eV_per_atom": -2.462, "structure_is_from": "Alexandria"}], "energy_above_that_mixture_meV_per_atom": 22}, "structure": {"cell": {"a": 8.523, "c": 20.714}, "sites": [["Ni", "3a", 0, 0, 0.0017], ["Mn", "3a", 0, 0, 0.1404], ["Mn", "3a", 0, 0, 0.6419], ["V", "3a", 0, 0, 0.2862], ["V", "3a", 0, 0, 0.4979], ["V", "3a", 0, 0, 0.7888], ["P", "9b", 0.0005, 0.2924, 0.8948], ["P", "9b", 0.0034, 0.7113, 0.3934], ["O", "9b", 0.0057, 0.8121, 0.3314], ["O", "9b", 0.0042, 0.1918, 0.8328], ["O", "9b", 0.0229, 0.8257, 0.4531], ["O", "9b", 0.0044, 0.1766, 0.5601], ["O", "9b", 0.0321, 0.8347, 0.0688], ["O", "9b", 0.1388, 0.4573, 0.6224], ["O", "9b", 0.1749, 0.4813, 0.889], ["O", "9b", 0.1722, 0.6884, 0.3887]], "relaxed_in": "r²SCAN+U (U = 2.4 eV on Ni, 1.7 eV on Mn and 1 eV on V)", "before_relaxation": {"source": "a calculated one from the Materials Project", "space_group": "R3", "cell": {"a": 8.623, "c": 21.017}, "sites": [["Ni", "3a", 0, 0, 0], ["Mn", "3a", 0, 0, 0.1396], ["Mn", "3a", 0, 0, 0.6426], ["V", "3a", 0, 0, 0.2862], ["V", "3a", 0, 0, 0.4985], ["V", "3a", 0, 0, 0.7888], ["P", "9b", 0.0005, 0.2921, 0.8947], ["P", "9b", 0.0012, 0.7094, 0.3935], ["O", "9b", 0.0041, 0.8116, 0.3325], ["O", "9b", 0.005, 0.194, 0.8328], ["O", "9b", 0.0102, 0.8173, 0.4534], ["O", "9b", 0.0134, 0.1803, 0.5612], ["O", "9b", 0.0238, 0.8316, 0.0674], ["O", "9b", 0.1357, 0.4617, 0.6215], ["O", "9b", 0.1698, 0.4841, 0.8884], ["O", "9b", 0.1738, 0.6932, 0.3892]]}}, "notes_on_the_results": {"notes": ["Through its 6 O, Ni shares a face with 1 Mn, and corners with 6 P. Through its 6 O, Mn1 shares faces with 1 Ni and 1 V, and corners with 6 P. Through its 6 O, Mn2 shares faces with 2 V, and corners with 6 P. Through its 6 O, each V shares a face with 1 Mn, and corners with 6 P. Through its 4 O, each P shares corners with 1 Ni, 2 Mn and 3 V.", "Occupations of the d shells' natural orbitals, out of 1 for each spin, with U = 1.7 eV on Mn and 2.4 eV on Ni and 1 eV on V: Ni, majority 1.00 × 3, 0.99 × 2 and minority 1.00 × 3, 0.12 × 2; Mn1, majority 1.00 × 2, 0.99 × 3 and minority 0.07 × 2, 0.02 × 3; Mn2, majority 1.00 × 2, 0.99 × 3 and minority 0.07 × 2, 0.02 × 3; V1, majority 0.99, 0.31 × 2, 0.24 × 2 and minority 0.27 × 2, 0.17 × 2, 0.10. Other sites are left out.", "The electrons with a U may settle in several states, and this is the lowest that a search found in this cell.", "The band gap runs from the top of the valence bands at Γ in the majority spin to the bottom of the conduction bands at Γ in the other. The least direct gap within one spin lies at a point near k = (0, 0, 0.39). Here k is in the reciprocal axes of the conventional cell."]}, "run_times": {"relaxation_and_ground_state": ["The learned potential PET-OMat, first guess at the structure, which DFT may not use (36 atoms): 13 s on 4 vCPUs (AMD EPYC).", "r²SCAN+U single point, 5 runs (36 atoms, spin-polarised): from 15 s (16 k-points, light settings) to 2.0 min (128 k-points) on 4 vCPUs, summing to 4.7 min.", "r²SCAN+U single point, 38 runs (spin-polarised): from 18 s (36 atoms, 50 k-points, light settings) to 3.6 min (72 atoms, 64 k-points) on 16 vCPUs (AMD EPYC), summing to 40 min.", "r²SCAN+U search for the lowest filling of the orbitals, 2 runs (36 atoms, 9 k-points, spin-polarised, light settings): 23 s to 6.1 min each on 4 vCPUs.", "r²SCAN+U relaxation (36 atoms, 50 k-points, spin-polarised, 7 steps): 3.6 min on 4 vCPUs (Intel Xeon Platinum 8259CL).", "r²SCAN+U relaxation, 2 runs (spin-polarised, 7 steps): 33 s (36 atoms, 3×3×3 k-mesh) and 63 s (72 atoms, 16 k-points) on 16 vCPUs (AMD EPYC).", "r²SCAN+U single point with band energies, 2 runs (36 atoms, 128 k-points, spin-polarised): 54 s (bands at 44 k-points) and 69 s (bands at 26 k-points) on 16 vCPUs (AMD EPYC).", "Together these used 13 vCPU-hours."]}}